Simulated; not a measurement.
{"material": "amorphous SiO₂/largely crystalline HfO₂ with an oxide layer of Ta, at 3.6×10¹⁴ cations/cm²", "family": "thinner and thicker dipole layers between amorphous silica and largely crystalline hafnia", "design": {"dopant": "Ta", "codopant": null, "share": 50, "cations": 4}, "added_cations_1e14_per_cm2": {"Ta": 3.63}, "method": "Learned potentials made this structure. NEP89 quenched the two films, and PET-MAD relaxed them, and then, with every mass set to 25 u, melted the middle of the stack at 5000 K, held it at 3200 K for 4.5 ps, cooled it to 1400 K in 9 ps and then to 100 K, and relaxed it. r²SCAN at 500 eV (PAW, Γ point, dipole correction) then relaxed it for up to 12 steps, towards 0.12 eV/Å. Atoms tagged 0 stayed where the potentials put them, and those tagged 2 moved as one body. The undoped stacks' and crystalline oxides' values were calculated beforehand in the DFT code, with the same PAW files. A threshold shift is the vacuum step of a blank, which is the same stack with a layer of HfO₂, less this stack's. The blank's layer has as many cations as this one. What HSE06 adds to the blank is taken from a blank with eight. No cell was tested for whether bonds still join the silica to the hafnia.", "check_against_measurements": "At this dose the method failed its check. With La, Al and Y, mean shifts from the blank were 0.165 V off, where predicting no shift gives 0.166, though the three came out in the measured order. From the stack with no layer, which wasn't the check's zero, they were 0.05 V off. The measured values were interpolated or scaled from other doses, and the other elements and quantities are unchecked at this one. Measured with Ta alone, in other stacks: about +0.1 V from a cap of unknown dose (Sato et al., VLSI Symposium 2008).", "limits": "There is no silicon channel, gate metal or fixed charge, and the layer was put at the interface by hand. The potentials have no explicit long-range electrostatics. PET-MAD's energies favour large dipoles more than r²SCAN's do, so it probably exaggerates differences between layers. The slab's free faces can set its gap. The melt's height is fixed by an assumed volume for each oxide, which the added thickness mostly repeats.", "note": "This is one small glass. Its step scatters from glass to glass by 0.6 to 1.2 V, depending on the layer, so only the mean of many is a prediction. A state's shares are as the DFT code divides it among the atoms, and another division would give other shares.", "zero_of_the_shifts": "The blank only adds HfO₂ to HfO₂, which should shift nothing, yet its vacuum step lies 0.21 ± 0.05 V from that of the stack with no layer, for an unknown cause. So the zero of these shifts is unsure by about that much, and those from the blank were mostly more negative than the measured ones.", "threshold_shift_of_all_cells_V": {"mean": -0.264, "standard_error": 0.068, "cells": 128, "mean_from_the_stack_with_no_layer": -0.051}, "r2SCAN": {"vacuum_step_hafnia_less_silica_eV": -1.187, "slab_gap_eV": 3.996, "highest_filled_state_shares": {"O": 0.95, "Si": 0.0, "Hf": 0.05, "Ta": 0.0}, "lowest_empty_state_shares": {"O": 0.36, "Si": 0.03, "Hf": 0.08, "Ta": 0.54}, "threshold_shift_V": 0.528, "largest_force_left_eV_per_angstrom": 0.069, "dopants": {"Ta": {"effective_coordination_number": 4.88, "oxygen_bond_angstrom": 1.943, "share_of_its_oxygens_on_Si": 0.29, "share_of_its_oxygens_on_Hf": 0.76}}, "Si_O_Si_bridges": 43, "oxygens_on_one_Si": 10, "O_O_bonds": 0}, "structure_from_the_learned_potentials": {"cell_angstrom": [10.5, 10.5, 28.0], "elements": "O O Si O O Si O O O O Si Si O Si O O Si Si Si O Si O O O Si Si O O O O Si Si O O O O Si O O O O O Si O Si Si O Si O O O O Si O O O O O O O O Si O Si Si Si O O Si O O O O O Hf O O O O O O Hf Hf Hf Hf O Hf Hf O O O O O O O Hf O Hf O O O O O O Hf O Hf Hf O O Hf O Hf O O O O O Hf Hf Hf O O Hf O O O Hf O O O Hf Hf O O Hf O O O O Hf Hf O O O O O Ta O O Ta O O Ta O Ta O O", "tags": "10011100110111100111001010010100011010000001010000110001011001111111010121122121211112211111222221211221122211222122111111112222111221221211222211111111111111", "positions_angstrom": [[9.829, 5.132, 10.521], [4.109, 6.675, 7.308], [1.584, 4.051, 7.831], [8.853, 0.508, 11.581], [7.295, 4.731, 10.982], [0.933, 5.166, 10.635], [2.352, 7.379, 5.555], [8.678, 5.124, 7.448], [3.277, 2.658, 12.716], [8.657, 3.148, 9.446], [1.629, 8.667, 6.275], [8.717, 4.018, 10.79], [2.27, 8.936, 10.425], [1.325, 9.405, 9.206], [6.031, 9.479, 12.219], [1.655, 8.47, 7.902], [7.398, 9.168, 8.364], [1.894, 7.838, 11.511], [6.342, 8.706, 13.647], [4.093, 5.223, 13.513], [3.836, 0.393, 6.133], [2.869, 3.189, 7.363], [0.972, 8.497, 12.646], [0.127, 3.354, 7.667], [4.513, 6.57, 12.721], [7.943, 5.652, 6.084], [7.91, 9.407, 5.264], [10.294, 9.54, 9.698], [6.96, 10.434, 7.444], [1.404, 4.624, 12.083], [5.672, 6.67, 7.728], [6.789, 10.482, 5.823], [5.194, 10.15, 5.583], [1.881, 0.397, 8.999], [3.55, 10.494, 12.668], [5.534, 3.272, 6.489], [9.043, 9.643, 10.725], [0.074, 8.82, 5.787], [6.182, 8.06, 8.423], [6.534, 6.389, 6.396], [7.602, 4.289, 5.212], [2.514, 9.981, 5.881], [3.943, 3.288, 6.134], [3.404, 2.09, 10.098], [9.007, 8.393, 5.99], [4.904, 0.006, 11.697], [3.984, 0.674, 7.738], [2.973, 6.073, 6.302], [8.116, 2.613, 7.115], [3.692, 1.853, 5.379], [9.163, 1.642, 14.077], [1.675, 4.378, 9.438], [9.042, 3.619, 7.963], [3.614, 4.779, 5.48], [7.008, 1.477, 5.179], [7.673, 7.765, 13.841], [8.846, 6.849, 5.437], [5.411, 6.412, 11.347], [9.213, 3.077, 11.994], [8.65, 8.45, 7.588], [5.913, 5.393, 8.696], [3.457, 0.718, 9.246], [1.519, 2.541, 14.538], [9.563, 1.596, 12.503], [4.249, 2.64, 11.36], [5.862, 5.177, 10.377], [9.053, 8.422, 11.748], [4.806, 4.03, 10.805], [7.038, 2.917, 5.949], [7.71, 9.632, 9.836], [1.665, 5.462, 7.053], [4.458, 10.265, 10.146], [0.512, 5.998, 22.815], [6.651, 7.192, 18.255], [2.925, 4.109, 18.702], [8.152, 7.739, 20.806], [5.432, 0.744, 21.001], [8.918, 6.769, 16.608], [8.196, 2.487, 22.76], [9.275, 9.47, 19.266], [0.507, 2.498, 22.82], [10.13, 3.142, 15.546], [2.786, 7.615, 18.588], [0.458, 6.185, 16.659], [5.312, 5.984, 17.341], [0.505, 9.5, 22.821], [6.904, 4.238, 22.388], [8.452, 7.763, 18.454], [8.682, 9.721, 16.972], [1.624, 10.39, 14.885], [3.882, 7.322, 17.019], [6.501, 1.942, 15.846], [8.152, 4.236, 20.802], [8.196, 9.484, 22.766], [5.431, 4.244, 20.998], [1.654, 7.749, 22.392], [0.182, 0.746, 21.004], [8.622, 0.744, 18.559], [2.902, 7.755, 20.805], [6.493, 9.873, 14.74], [1.14, 4.893, 15.252], [8.152, 0.735, 20.808], [5.431, 7.747, 21.0], [6.74, 4.067, 17.928], [2.352, 4.307, 13.712], [0.18, 7.748, 21.005], [4.316, 2.494, 21.287], [6.903, 7.739, 22.391], [4.285, 4.069, 17.154], [4.054, 1.18, 17.104], [1.652, 0.748, 22.395], [8.201, 5.983, 22.761], [9.567, 2.493, 21.289], [4.302, 2.462, 19.202], [5.755, 2.492, 22.815], [2.948, 9.5, 22.765], [1.76, 5.675, 18.131], [9.349, 2.506, 19.207], [8.56, 4.241, 18.653], [0.35, 9.472, 16.263], [8.001, 5.979, 14.972], [9.626, 6.263, 13.666], [0.558, 7.756, 15.236], [7.994, 0.488, 15.385], [2.903, 4.246, 20.802], [2.953, 5.999, 22.756], [2.95, 2.502, 22.764], [9.569, 5.992, 21.289], [3.556, 9.517, 19.067], [5.154, 7.623, 13.756], [4.092, 5.96, 19.193], [9.565, 9.495, 21.292], [6.901, 0.739, 22.392], [1.425, 0.086, 17.621], [5.759, 5.992, 22.812], [4.32, 5.995, 21.283], [9.311, 6.062, 19.152], [0.181, 4.243, 21.004], [0.881, 8.006, 17.706], [1.808, 2.486, 18.603], [1.657, 4.246, 22.39], [4.315, 9.496, 21.29], [5.754, 9.492, 22.818], [2.902, 0.753, 20.808], [0.657, 1.154, 12.365], [6.751, 1.236, 18.354], [9.465, 9.654, 14.576], [9.813, 8.075, 13.486], [6.191, 5.807, 15.609], [3.128, 7.21, 12.257], [2.861, 0.84, 18.544], [8.63, 4.125, 14.879], [1.199, 6.738, 10.571], [5.572, 2.409, 17.375], [5.416, 1.569, 11.749], [2.116, 0.97, 13.505], [9.294, 1.63, 16.678], [9.971, 4.331, 17.189]]}, "structure_after_r2SCAN": {"cell_angstrom": [10.5, 10.5, 28.0], "elements": "O O Si O O Si O O O O Si Si O Si O O Si Si Si O Si O O O Si Si O O O O Si Si O O O O Si O O O O O Si O Si Si O Si O O O O Si O O O O O O O O Si O Si Si Si O O Si O O O O O Hf O O O O O O Hf Hf Hf Hf O Hf Hf O O O O O O O Hf O Hf O O O O O O Hf O Hf Hf O O Hf O Hf O O O O O Hf Hf Hf O O Hf O O O Hf O O O Hf Hf O O Hf O O O O Hf Hf O O O O O Ta O O Ta O O Ta O Ta O O", "tags": "10011100110111100111001010010100011010000001010000110001011001111111010121122121211112211111222221211221122211222122111111112222111221221211222211111111111111", "positions_angstrom": [[9.953, 5.145, 10.521], [4.109, 6.675, 7.308], [1.584, 4.051, 7.831], [8.981, 0.528, 11.558], [7.421, 4.804, 10.974], [1.056, 5.145, 10.642], [2.352, 7.379, 5.555], [8.678, 5.124, 7.448], [3.495, 2.636, 12.687], [8.689, 3.173, 9.455], [1.629, 8.667, 6.275], [8.823, 4.05, 10.79], [2.376, 8.933, 10.353], [1.379, 9.434, 9.193], [6.222, 9.478, 12.199], [1.655, 8.47, 7.902], [7.398, 9.168, 8.364], [2.058, 7.854, 11.468], [6.548, 8.716, 13.635], [4.26, 5.277, 13.461], [3.836, 0.393, 6.133], [2.869, 3.189, 7.363], [1.119, 8.535, 12.576], [0.127, 3.354, 7.667], [4.677, 6.639, 12.703], [7.943, 5.652, 6.084], [7.91, 9.407, 5.264], [10.35, 9.569, 9.664], [6.96, 10.434, 7.444], [1.555, 4.573, 12.066], [5.672, 6.67, 7.728], [6.789, 10.482, 5.823], [5.194, 10.15, 5.583], [1.942, 0.432, 9.048], [3.739, 10.482, 12.603], [5.534, 3.272, 6.489], [9.11, 9.66, 10.697], [0.074, 8.82, 5.787], [6.182, 8.06, 8.423], [6.534, 6.389, 6.396], [7.602, 4.289, 5.212], [2.514, 9.981, 5.881], [3.943, 3.288, 6.134], [3.555, 2.089, 10.084], [9.007, 8.393, 5.99], [5.092, -0.014, 11.644], [3.984, 0.674, 7.738], [2.973, 6.073, 6.302], [8.116, 2.613, 7.115], [3.692, 1.853, 5.379], [9.379, 1.636, 14.045], [1.744, 4.343, 9.429], [9.042, 3.619, 7.963], [3.614, 4.779, 5.48], [7.008, 1.477, 5.179], [7.872, 7.763, 13.838], [8.846, 6.849, 5.437], [5.534, 6.458, 11.312], [9.329, 3.089, 11.974], [8.65, 8.45, 7.588], [5.913, 5.393, 8.696], [3.536, 0.704, 9.263], [1.78, 2.509, 14.514], [9.728, 1.608, 12.462], [4.443, 2.617, 11.324], [5.971, 5.206, 10.371], [9.163, 8.439, 11.716], [4.962, 4.033, 10.826], [7.038, 2.917, 5.949], [7.761, 9.642, 9.826], [1.665, 5.462, 7.053], [4.586, 10.246, 10.108], [0.937, 5.969, 22.729], [7.012, 7.156, 18.199], [3.307, 4.081, 18.626], [8.577, 7.71, 20.72], [5.856, 0.714, 20.915], [9.218, 6.659, 16.574], [8.621, 2.458, 22.675], [9.717, 9.435, 19.18], [0.931, 2.469, 22.734], [10.435, 3.089, 15.516], [3.159, 7.592, 18.498], [0.778, 6.145, 16.617], [5.669, 5.968, 17.269], [0.93, 9.471, 22.735], [7.329, 4.209, 22.302], [8.807, 7.74, 18.395], [8.973, 9.634, 16.931], [1.835, 10.357, 14.79], [4.256, 7.318, 16.941], [6.835, 1.99, 15.74], [8.577, 4.207, 20.717], [8.621, 9.455, 22.68], [5.856, 4.214, 20.912], [2.079, 7.72, 22.306], [0.606, 0.717, 20.918], [9.004, 0.704, 18.508], [3.327, 7.726, 20.719], [6.729, 9.887, 14.717], [1.405, 4.892, 15.171], [8.577, 0.706, 20.722], [5.856, 7.718, 20.914], [7.112, 4.044, 17.864], [2.581, 4.286, 13.65], [0.604, 7.719, 20.919], [4.741, 2.465, 21.201], [7.327, 7.71, 22.305], [4.65, 4.045, 17.069], [4.424, 1.166, 16.993], [2.077, 0.719, 22.309], [8.626, 5.954, 22.675], [9.992, 2.464, 21.204], [4.729, 2.44, 19.114], [6.18, 2.463, 22.729], [3.372, 9.471, 22.68], [2.146, 5.636, 18.044], [9.712, 2.482, 19.123], [8.931, 4.226, 18.59], [0.639, 9.446, 16.208], [8.283, 5.935, 14.922], [9.818, 6.25, 13.541], [0.743, 7.731, 15.174], [8.26, 0.451, 15.372], [3.328, 4.217, 20.716], [3.378, 5.969, 22.67], [3.375, 2.472, 22.678], [9.994, 5.963, 21.203], [3.97, 9.491, 18.98], [5.342, 7.656, 13.756], [4.481, 5.928, 19.104], [9.99, 9.466, 21.206], [7.326, 0.709, 22.306], [1.825, 0.032, 17.528], [6.184, 5.963, 22.726], [4.744, 5.966, 21.198], [9.724, 6.04, 19.065], [0.606, 4.214, 20.918], [1.268, 7.973, 17.606], [2.221, 2.442, 18.553], [2.082, 4.217, 22.304], [4.74, 9.467, 21.205], [6.179, 9.462, 22.733], [3.327, 0.723, 20.723], [0.83, 1.206, 12.301], [7.141, 1.175, 18.207], [9.692, 9.656, 14.524], [9.982, 8.075, 13.427], [6.464, 5.77, 15.509], [3.319, 7.335, 12.247], [3.258, 0.795, 18.438], [8.939, 4.1, 14.902], [1.392, 6.7, 10.583], [5.944, 2.406, 17.294], [5.618, 1.544, 11.666], [2.305, 0.959, 13.426], [9.683, 1.525, 16.621], [10.362, 4.259, 17.158]]}, "run_times": ["melt and quench of 2 cells with the learned potential PET-MAD, 64 runs (158 atoms): 1,997 to 5,531 s each on 4 vCPUs (AMD EPYC, Intel Xeon).", "r²SCAN relaxation, 128 runs (158 atoms): 118 to 1,079 s each on 16 vCPUs (AMD EPYC, Intel Xeon).", "HSE06 single point, 4 runs (158 atoms): 459 to 984 s each on 16 vCPUs (AMD EPYC, Intel Xeon)."]}